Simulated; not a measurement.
{"formula": "SrPt4Ge12", "space_group": "Im-3", "property": "vacancy", "of": {"defect": "Ge vacancy", "charge": 0}, "method": {"name": "r²SCAN supercell, relaxed in a fixed cell", "program": "dft", "known_error": "In 25 pure metals the vacancy's energy was 0.3 eV from the measured one on average and up to 1.1 eV off; no alloy or metallic compound was checked, and of magnetic compounds only two oxides, whose O vacancies were 0.3 and 0.9 eV too high."}, "notes": ["It is in a supercell of 68 atoms that repeats every 12.3 Å.", "The values leave out spin–orbit coupling."], "caution": "Some of these results are doubtful; see the notes after them.", "values": {"formation_energy_with_its_atom_put_in_its_element_eV": 1.44, "the_same_with_no_atom_moved_eV": 1.7, "element_as": "Ge (space group Fd-3m)", "change_of_net_moment_muB": 0.0}, "structure": {"cell": {"a": 8.682}, "sites": [["Sr", "2a", 0, 0, 0], ["Pt", "8c", 0.25, 0.25, 0.25], ["Ge", "24g", 0, 0.1504, 0.3551]], "relaxed_in": "r²SCAN", "starting_structure": "a calculated one from the Materials Cloud three-dimensional crystals database, as copied in the data set Massive Atomic Diversity"}, "ground_state": {"method": "r²SCAN", "program": "dft", "energy_above_hull_meV_per_atom": 21, "magnetic_order": "none"}, "notes_on_the_results": {"notes": ["The energy with no atom moved is rough, since it adds the gain by relaxing as found on the relaxation's coarser k-points.", "Relaxing moves the nearest atoms: 2 Pt by 0.10 Å outwards; 2 Ge by 0.15 to 0.34 Å outwards.", "The final run's finer k-points raised the vacancy's energy by 0.10 eV, which is included. A learned potential (PET-OMat) gave DFT its first guess. It also pushed the atoms around this vacancy to look for other minima, and the lowest that it reached in that way led DFT to a higher form. From the undistorted crystal, DFT reached the same energy. Also relaxed: the same site from a pushed guess, 0.96 eV higher (its largest move is Pt's 1.35 Å and its shortest new contact is Ge–Pt at 2.69 Å). That comparison is only on the relaxation's coarser k-points.", "The crystal lies above a mixture that has elemental Ge, so Ge's chemical potential in it may be above the element's, which would raise the energy by as much."]}, "run_times": {"this_property": ["The learned potential PET-OMat, relaxations of a supercell with a vacancy (67 atoms, 1 defect position): 42 s on 16 vCPUs (AMD EPYC).", "r²SCAN relaxation in a fixed cell, 4 runs (16 k-points): from 56 s (67 atoms, 6 steps) to 92 s (68 atoms, 4 steps) on 16 vCPUs, summing to 5.4 min.", "r²SCAN single point, 9 runs: from 27 s (67 atoms, 16 k-points) to 9.6 min (67 atoms, 5×5×5 k-mesh) on 16 vCPUs, summing to 20 min.", "r²SCAN single point (17 atoms, 4×4×4 k-mesh): 6 s on 4 vCPUs (AMD EPYC).", "Together these used 6.9 vCPU-hours.", "Its runs, timed or not, include those on the perfect crystal, but not any shared ones behind its element's energy."]}}